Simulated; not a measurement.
{"material": "amorphous Si₆₇Al₃₃ oxynitride with 38% N", "nominal_atomic_percent": {"Al": 12.98, "N": 23.05, "O": 37.61, "Si": 26.36}, "how_its_cells_were_made": "The learned potential PET-MAD-S 1.6 cooled 6 melts of about 100 atoms (starting temperature 3600 to 4400 K) at 80 to 96 K/ps, with its pressure corrected to DFT's, to 45% of their starting temperature, and then to 300 K in a few ps. VASP, in r²SCAN+rVV10 without spin, then relaxed each glass's atoms and volume at 0 K. Springs kept the hot anions from pairing. So fast a quench leaves more disorder than a real glass has, and the composition may really crystallise or unmix.", "cell": "Number 2 of 6. One cell's values scatter about the glass's.", "atoms_in_the_cell": {"Al": 13, "N": 23, "O": 37, "Si": 26}, "structure": {"method": "A learned potential's quench, last relaxed in r²SCAN+rVV10 by our DFT code.", "cubic_cell_side_angstrom": 10.536, "positions_angstrom": {"Al": [[7.04, 3.97, 5.47], [7.12, 1.51, 8.44], [5.38, 4.72, 9.72], [3.37, 6.47, 1.65], [2.62, 3.63, 0.23], [0.12, 5.4, 9.73], [1.24, 8.7, 3.94], [8.38, 6.68, 5.84], [9.58, 4.12, 4.27], [8.0, 4.19, 10.01], [0.41, 1.05, 3.85], [6.24, 10.38, 1.35], [6.11, 7.58, 1.12]], "N": [[3.38, 5.87, 3.75], [8.21, 0.15, 9.06], [2.94, 4.65, 6.56], [3.94, 3.02, 4.12], [3.36, 8.3, 9.11], [1.41, 6.96, 4.89], [9.92, 6.21, 0.68], [7.57, 7.04, 2.02], [4.82, 6.4, 0.42], [5.36, 4.54, 5.97], [6.66, 2.97, 9.57], [9.72, 7.91, 6.25], [9.35, 4.47, 8.9], [5.8, 8.89, 2.6], [8.83, 4.64, 5.96], [3.39, 8.42, 1.41], [8.01, 4.38, 1.29], [10.51, 0.68, 2.07], [4.49, 5.67, 8.51], [3.11, 8.74, 4.04], [8.91, 2.09, 7.47], [3.96, 7.29, 6.38], [1.77, 4.59, 9.46]], "O": [[0.6, 3.53, 7.11], [8.51, 10.48, 5.78], [7.28, 6.45, 7.13], [3.26, 4.5, 1.72], [0.36, 8.4, 2.48], [4.32, 3.31, 10.29], [5.31, 0.74, 0.16], [9.34, 9.33, 0.56], [4.05, 0.39, 2.6], [8.53, 9.36, 3.16], [1.89, 10.31, 0.09], [10.44, 10.36, 7.46], [0.03, 1.31, 9.77], [0.3, 9.95, 4.81], [7.1, 2.23, 5.65], [5.88, 7.85, 8.81], [9.47, 5.64, 3.3], [4.68, 0.6, 5.0], [7.7, 3.76, 3.78], [5.96, 2.64, 1.76], [3.64, 10.06, 7.09], [8.44, 7.89, 9.1], [7.0, 5.65, 9.62], [1.29, 7.74, 10.53], [9.69, 2.1, 4.7], [5.64, 4.86, 2.83], [6.76, 9.05, 0.23], [3.84, 2.17, 6.78], [0.83, 6.05, 7.58], [2.08, 1.16, 4.13], [5.9, 0.75, 7.52], [1.66, 8.47, 6.99], [7.75, 0.65, 1.63], [1.82, 2.27, 0.91], [1.56, 6.27, 2.14], [0.87, 4.25, 4.05], [7.36, 7.48, 4.68]], "Si": [[5.58, 2.3, 0.2], [0.9, 0.99, 0.61], [4.6, 0.73, 6.63], [9.84, 9.6, 6.13], [0.47, 7.31, 1.32], [1.54, 5.64, 3.72], [7.37, 8.19, 3.26], [3.23, 7.26, 4.84], [7.21, 6.94, 8.61], [3.98, 3.48, 5.83], [8.53, 1.56, 5.81], [0.72, 7.25, 6.5], [2.52, 8.84, 0.0], [4.12, 4.4, 3.14], [4.54, 7.11, 9.38], [1.7, 4.57, 7.73], [8.73, 5.83, 1.84], [6.87, 3.86, 2.38], [9.53, 3.79, 7.39], [9.07, 10.28, 1.9], [4.36, 5.64, 6.86], [3.22, 8.57, 7.42], [3.66, 1.3, 3.93], [9.67, 0.81, 8.52], [8.18, 9.26, 9.94], [4.08, 9.25, 2.73]]}}, "density": {"method": "The volume that VASP's r²SCAN+rVV10 gave after the learned potential's quench.", "known_error": "It was 4% from the measured density (root mean square) in 45 oxide glasses and dense films.", "g_per_cm3": 2.83}, "thermal_conductivity": {"method": "Calculated by the harmonic theory of Allen and Feldman, in r²SCAN+rVV10 without spin, by our plane-wave PAW DFT code. That relaxed the cell's atoms again at its volume, to 0.003 eV/Å, and found its force constants by perturbation theory, at 500 eV and Γ. They were interpolated to 4×4×4 wavevectors, with the long-ranged forces of the Born charges. A mode's diffusivity sums its couplings to the others by the heat flux, and we gave that sum's delta function a Gaussian's standard deviation of 1.7 meV, which is four spacings of the lower half of the modes. The modes have Bose–Einstein statistics, and the structure is frozen at every temperature. Anharmonicity, the long free paths of sound waves, any electrons' heat and a film's interfaces are left out.", "known_error": "It usually reads low, and it failed its check on films. For about 55 bulk oxide glasses at room temperature, it gave a median 0.8 of the measured value, and 0.65 to 1.1 for eight in ten. About a quarter of those were measured as diffusivities, which we multiplied by our own heat capacities. For 19 oxide and nitride films the median was 0.8 too, but that range was 0.5 to 1.6, and it predicted the changes between one laboratory's films no better than assuming none. In–Zn and In–Ga–Zn oxides read 0.45 to 0.75, and no oxide of Hf or Zr could be checked. Other temperatures are nearly unchecked, and the cold values can be much lower still, as Si₃N₄'s was at 100 K.", "at_300_k_w_per_m_k": 1.15, "along_x_y_and_z_at_300_k_w_per_m_k": [1.13, 1.14, 1.17], "by_temperature_w_per_m_k": {"100 K": 0.461, "150 K": 0.713, "200 K": 0.902, "250 K": 1.04, "300 K": 1.15, "400 K": 1.29, "500 K": 1.38, "600 K": 1.43}}, "dielectric_response": {"method": "Perturbation theory in r²SCAN+rVV10 by our DFT code, on a shifted 2×2×2 mesh, with the ions' part from the harmonic modes at Γ. One soft mode can dominate that part in a cell.", "known_error": "These weren't themselves checked against measurements. In 356 oxide cells both constants were a median 2% above those of a method in VASP, whose static constant erred by about 25% against measured oxides. That one was 1.6 to 1.8 times too high for five of nine films with much La or Zr, and only 0.4 to 0.6 of the four highest measured constants, those of Nb₂O₅, SrTa₂O₆, LaLuO₃ and a bismuth borate.", "electronic_dielectric_constant": 3.06, "static_dielectric_constant": 6.93, "mean_born_charges_e": {"Al": 2.75, "N": -2.2, "O": -1.84, "Si": 3.19}}, "run_times": ["r²SCAN+rVV10 relaxation, perturbation theory with a field and Allen–Feldman sums in our DFT code (99 atoms): 302 s on 16 vCPUs (AMD EPYC)."]}